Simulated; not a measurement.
{"formula": "K2Ag2NpS4", "space_group": "C2/m", "property": "band gap", "method": {"name": "HSE06, without phonons or spin–orbit coupling", "program": "dft", "known_error": "We have no test on such magnets, and in our tests on four magnetic dioxides of actinides HSE06 missed the measured gap by 0.3 eV on average."}, "notes": ["Whether the gap is direct is judged in the zone of the magnetic cell, which is twice as large as the crystal's primitive cell and folds its bands.", "Spin–orbit coupling, which is left out, splits a partly filled f shell, and may change this gap markedly.", "The remaining notes are on the crystal's structure and ground state.", "A partly filled 5f shell has several states in r²SCAN, and a calculation can end in one that is up to 0.1 eV per atom above the lowest, with another gap and another ranking of the magnetic orders.", "The ground state's moments on neptunium are the spins alone, without the orbital moments that spin–orbit coupling brings. The real moments on neptunium, and their order, may be quite different, or they may vanish.", "r²SCAN puts the filled 5f levels of neptunium too high and the empty ones too low, so the real gap may be much wider than r²SCAN's.", "r²SCAN can choose the wrong magnetic order, or give one to a crystal that really has none."], "structure": {"cell": {"a": 14.94, "b": 4.103, "c": 7.67, "beta": 111.01}, "sites": [["K", "4i", 0.1361, 0, 0.5667], ["Ag", "4i", 0.3195, 0, 0.0189], ["Np", "2a", 0, 0, 0], ["S", "4i", 0.1926, 0, 0.1943], ["S", "4i", 0.4911, 0, 0.2364]], "relaxed_in": "r²SCAN", "starting_structure": "a calculated one from the Alexandria database"}, "values": {"band_gap_eV": 1.84, "gap_type": "indirect", "least_direct_gap_eV": 1.96, "band_gap_with_spin_orbit_eV": null}, "ground_state": {"method": "r²SCAN", "program": "dft", "energy_above_hull_meV_per_atom": 0, "band_gap_eV": 0.98, "band_gap_with_spin_orbit_eV": 0.9, "magnetic_order": "antiferromagnetic"}, "notes_on_the_results": {"notes": ["HSE06 with spin–orbit coupling isn't set up here for magnets. The change that the coupling makes in r²SCAN would leave a gap of 1.76 eV, but what it does to this partly filled shell there needn't hold in HSE06."]}, "run_times": {"this_property": ["HSE06 single point with band energies, 2 runs (18 atoms, 3×3×3 k-mesh, bands at 9 k-points, spin-polarised): 8.6 to 8.9 min each on 32 vCPUs (Intel Xeon).", "PBEsol+U single point, 2 runs (18 atoms, 8 k-points, spin-polarised): 8 to 96 s each on 4 vCPUs (AMD EPYC).", "PBEsol+U search for the lowest filling of the orbitals (18 atoms, 8 k-points, spin-polarised, light settings): 59 s on 4 vCPUs (AMD EPYC).", "Together these used 9.5 vCPU-hours."]}}